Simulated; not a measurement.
{"formula": "KLaP4O12", "space_group": "P2_1", "property": "piezoelectric response", "method": {"name": "r²SCAN, from the Berry phases and stresses of strained cells, the Born charges and the vibrations at Γ, at 0 K", "program": "dft", "known_error": "In our tests of r²SCAN on three crystals like wurtzite, d₃₃ was 2 to 20% from the measured one, and a soft crystal's coefficients, or those whose electrons' and atoms' parts largely cancel, can be much further off."}, "notes": ["The coefficients are the independent ones of one domain, in Voigt's notation, with x along a and y in the plane of a and b. e is for a held strain, and d for a free crystal. Both change sign in the inverted crystal.", "The remaining notes are on the crystal's structure and ground state.", "The gap in r²SCAN is typically 20 to 30% too narrow, by our tests."], "values": {"largest_longitudinal_e_C_per_m2": 0.35, "largest_longitudinal_d_pC_per_N": 5.0, "largest_shear_d_pC_per_N": 6.0, "size_of_hydrostatic_d_pC_per_N": 4.9, "largest_longitudinal_g_mV_m_per_N": 76.3, "largest_thickness_coupling_k2_percent": 2.3, "largest_shear_thickness_coupling_k2_percent": 1.3, "largest_clamped_film_e31f_C_per_m2": 0.23, "largest_harvesting_figure_GPa": 0.84, "e_C_per_m2": {"e14": 0.12, "e16": -0.03, "e21": 0.14, "e22": 0.35, "e23": 0.0, "e25": 0.1, "e34": 0.09, "e36": 0.04}, "d_pC_per_N": {"d14": 4.5, "d16": -0.6, "d21": 2.2, "d22": 5.0, "d23": -2.4, "d25": 3.5, "d34": 3.6, "d36": 1.4}, "elastic_constants_GPa": {"C11": 76.4, "C12": 15.1, "C13": 34.2, "C22": 82.7, "C23": 27.3, "C33": 89.0, "C44": 26.0, "C55": 46.2, "C66": 36.8, "C15": -6.1, "C25": -9.2, "C35": -0.8, "C46": -2.5}}, "structure": {"cell": {"a": 7.335, "b": 8.585, "c": 8.104, "beta": 92.06}, "sites": [["K", "2a", 0.2298, 0.0104, 0.2798], ["La", "2a", 0.2661, 0.693, 0.758], ["P", "2a", 0.0674, 0.0705, 0.899], ["P", "2a", 0.1236, 0.4397, 0.3954], ["P", "2a", 0.3969, 0.2686, 0.8922], ["P", "2a", 0.4979, 0.0457, 0.6195], ["O", "2a", 0.0413, 0.2869, 0.3491], ["O", "2a", 0.0468, 0.5727, 0.2724], ["O", "2a", 0.0582, 0.6045, 0.9649], ["O", "2a", 0.1091, 0.4982, 0.5672], ["O", "2a", 0.1855, 0.9311, 0.9248], ["O", "2a", 0.1873, 0.2224, 0.8641], ["O", "2a", 0.3326, 0.4323, 0.3467], ["O", "2a", 0.3299, 0.9481, 0.6113], ["O", "2a", 0.4186, 0.4266, 0.8206], ["O", "2a", 0.4556, 0.2387, 0.0676], ["O", "2a", 0.4708, 0.6475, 0.5258], ["O", "2a", 0.491, 0.6456, 0.2144]], "relaxed_in": "r²SCAN", "starting_structure": "a calculated one from the Materials Project"}, "ground_state": {"method": "r²SCAN", "program": "dft", "energy_above_hull_meV_per_atom": 0, "magnetic_order": "none"}, "notes_on_the_results": {"notes": ["The longitudinal e is largest in size along b, at +0.35 C/m². Of that, −0.05 comes from the electrons with the atoms held, and +0.40 from the atoms' shifts.", "A plate's most nearly longitudinal thickness vibration has a coupling k² of up to 2.3%, with the plate's normal along b. Along it, the static permittivity with the cell held is 7.1, and the stiffness against stretching is 83 GPa. A shear thickness vibration's k² is up to 1.3%, with the normal along (x, y, z) = (0.05, 0.63, 0.77). Its motion is along (x, y, z) = (0.29, 0.76, −0.58), with an e of 0.15 C/m² in size and a stiffness at zero field of 28.0 GPa. The static permittivity along that normal is 6.7.", "In a film that its substrate holds in the plane, the transverse coefficient e₃₁,f, which is the charge on its faces for a stretch in the plane, is up to 0.23 C/m² in size, with the film's normal along (x, y, z) = (−0.72, 0.61, 0.32). With that normal, e₃₁,f is +0.23 C/m² for a stretch along (x, y, z) = (0.59, 0.79, −0.18), against +0.03 for one across that. Of the +0.23, −0.03 comes from the electrons with the atoms held, and +0.26 from the atoms' shifts. The harvesting figure e₃₁,f²/ε is up to 0.84 GPa, with the normal along (x, y, z) = (−0.73, 0.60, 0.33), where the film's relative permittivity is 7.0.", "In size, the largest longitudinal d is 5.0 pC/N, along b. The largest voltage coefficient g of a plate with electrodes on its faces, which is d over the free crystal's permittivity, both along its normal, is 76.3 mV m/N, along b. The largest shear coefficient of any cut is 6.0 pC/N in size, with the field along (x, y, z) = (−0.23, 0.81, 0.54), and the shear in a plane that contains the field. The hydrostatic coefficient, which is the polarisation that an equal pressure on all sides gives, is 4.9 pC/N in size. For a field along the polar axis, in whichever sense gives the larger result, the least of the three principal strain coefficients is −2.9 pC/N."]}, "run_times": {"this_property": ["r²SCAN DFPT Γ-point phonons, permittivity and Born charges with their ground state (36 atoms, 3×3×3 k-mesh, further k-points of its own for the field's response): 1.8 min on 16 vCPUs (AMD EPYC).", "r²SCAN single point with Berry-phase polarisation, 9 runs (36 atoms, 36 k-points): 8 to 53 s each on 16 vCPUs, summing to 3.4 min.", "Together these used 84 vCPU-minutes."]}}